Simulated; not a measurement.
{"material": "amorphous Si₆₄N₃₆ at 2.738 g/cm³", "family": "covalent amorphous films", "design": {"base": "Si", "second": "N", "second_percent": 36, "third": null, "third_percent": 0, "fourth": null, "fourth_percent": 0, "packing": 102}, "nominal_atomic_percent": {"N": 36.0, "Si": 64.0}, "method": "One cell of this glass, which learned potentials quenched from the melt and DFT then relaxed. One cell's values scatter about the glass's. Springs hindered gas molecules from forming while it was hot, and where there is Si they also hinder any O from bonding to C or H. The density is an input. So fast a quench leaves far more dangling bonds than a real film has, and the composition may really crystallise or unmix. VASP then calculated the cells in r²SCAN+rVV10 at one k-point, without spin. A cell counts as relaxed if no force is over 0.15 eV/Å. A learned potential proposes how the ions follow a strain or a field, and directions in which it slides are pinned. That can leave one cell's modulus a fifth too high. The moduli are Voigt's averages, an upper bound. Neighbours are counted within 0.4 Å of the sum of their covalent radii but not across four-membered rings, and their means are over the atoms other than hydrogen. The mean bond length averages each kind of bond's median, and leaves out bonds to hydrogen. The formation energy is from the elements' crystals and molecules, whose runs had their own cutoff and k-meshes, with no correction. The electrons' responses are plain r²SCAN's. The spectrum is of independent electrons on a finer mesh, with the empty bands raised by HSE06's shift. The index is at 633 nm, from ε∞ in a finite field, with that spectrum's dispersion. A defect's absorption can pull a cell's index below √ε∞.", "check_against_measurements": {"summary": "Against measurements on deposited films, at their measured densities, this method's mean error, and its root-mean-square error in a change, were: Young's modulus 15% high and 31% (9 cases, and 4 with no value); index 31% high and 76% (10 cases, and 7 with no value); dielectric constant κ 4% low and 23% (13 cases, and 1 with no value). Over amorphous materials of all sorts, they were 1% high and 2% for 50 bond lengths, and 1% high and 13% for 53 coordination numbers. The index did no better than predicting no change. No formation energy or thermal conductivity was compared.", "properties": {"Young's modulus": {"bar": "missed, with an error in a change of 31%, against a bar of 22% and 143% for predicting no change", "least_change_taken_as_resolved": "37%"}, "dielectric constant κ": {"bar": "missed, with an error in a change of 23%, against a bar of 15% and 40% for predicting no change", "least_change_taken_as_resolved": "27%"}, "mean bond length": {"bar": "missed, with an error in a change of 2.7% among films, against a bar of 2% and 22% for predicting no change", "least_change_taken_as_resolved": "4%"}, "mean coordination number": {"bar": "missed, with an error in a change of 13% (15% among films), against a bar of 10% and 69% for predicting no change", "least_change_taken_as_resolved": "17%"}}, "failed": {"refractive index": "an error in a change of 76%, against a bar of 3.5% and 18% for predicting no change"}}, "atoms_in_the_cell": {"N": 36, "Si": 64}, "density_g_per_cm3": 2.738, "youngs_modulus_gpa": 166.83, "mean_coordination": 3.6, "mean_bond_length_angstrom": 1.971, "formation_energy_ev_per_atom": -0.507, "pressure_gpa": 4.047, "static_dielectric_constant": 13.806, "refractive_index": 3.175, "bulk_modulus_gpa": 120.083, "shear_modulus_gpa": 65.761, "electronic_dielectric_constant": 9.592, "hse06_gap_between_levels_at_gamma_ev": 0.911, "failures": [], "structure_from_the_learned_potential": {"cubic_cell_side_angstrom": 11.176, "positions_angstrom": {"N": [[8.88, 4.885, 5.689], [2.703, 4.39, 7.499], [4.46, 3.147, 5.585], [6.849, 6.306, 6.981], [3.359, 2.64, 9.607], [8.451, 0.487, 5.033], [5.731, 9.171, 0.093], [5.882, 6.433, 0.299], [7.362, 1.872, 1.229], [5.301, 1.391, 7.76], [5.748, 10.153, 8.756], [3.508, 2.613, 3.078], [7.775, 10.934, 10.711], [11.039, 4.502, 4.116], [9.344, 6.353, 8.1], [7.926, 0.196, 7.795], [7.401, 2.254, 9.635], [9.341, 3.712, 8.304], [0.74, 2.949, 8.689], [4.407, 5.482, 9.352], [7.722, 10.62, 2.564], [10.227, 1.557, 6.936], [7.184, 7.791, 9.348], [9.919, 1.12, 9.554], [5.255, 0.864, 10.618], [0.744, 5.715, 9.296], [6.917, 3.535, 7.035], [9.94, 0.378, 1.101], [1.016, 1.516, 10.971], [6.023, 3.819, 3.032], [6.213, 1.522, 3.735], [8.744, 2.894, 3.572], [5.369, 3.577, 11.112], [7.204, 5.016, 9.458], [1.064, 1.387, 2.542], [0.205, 4.859, 6.786]], "Si": [[9.738, 4.959, 7.145], [6.841, 7.809, 11.053], [0.879, 9.612, 10.934], [7.025, 0.069, 4.097], [10.352, 2.35, 8.416], [10.867, 0.437, 10.817], [6.121, 10.563, 10.402], [9.153, 0.253, 6.587], [2.858, 4.274, 2.827], [8.757, 7.591, 1.196], [10.722, 7.755, 11.172], [7.683, 3.584, 8.629], [3.598, 3.24, 0.184], [6.394, 5.314, 3.816], [10.709, 6.978, 8.949], [0.691, 8.357, 7.549], [9.337, 4.489, 4.07], [8.605, 5.417, 2.077], [6.367, 2.191, 11.018], [7.216, 2.622, 2.787], [3.124, 4.321, 5.799], [10.807, 0.345, 2.629], [1.747, 1.841, 9.475], [4.584, 7.791, 3.122], [10.863, 9.864, 6.135], [5.334, 2.943, 7.082], [8.454, 9.047, 2.958], [0.7, 5.745, 11.039], [1.14, 4.53, 8.153], [2.808, 5.304, 0.73], [4.009, 7.052, 8.614], [0.219, 1.77, 5.661], [3.326, 10.752, 4.629], [2.648, 10.36, 1.225], [2.679, 9.057, 3.165], [8.27, 0.771, 9.392], [4.127, 5.779, 4.137], [1.683, 0.028, 6.174], [6.222, 11.152, 7.4], [3.844, 6.958, 6.26], [10.603, 4.267, 1.06], [7.184, 4.924, 5.985], [3.985, 8.907, 0.063], [4.323, 1.118, 9.151], [0.711, 5.186, 2.795], [6.09, 7.749, 6.226], [8.202, 0.334, 1.149], [2.489, 11.1, 8.408], [2.755, 1.05, 2.854], [7.682, 6.402, 8.502], [1.147, 2.519, 1.176], [0.822, 3.993, 5.407], [1.723, 7.482, 5.736], [9.602, 1.483, 4.154], [3.969, 4.027, 8.541], [5.777, 5.117, 10.411], [5.512, 10.106, 5.409], [5.881, 8.481, 8.411], [6.766, 7.742, 3.978], [0.956, 7.53, 3.547], [4.373, 6.88, 1.027], [10.632, 9.343, 3.818], [2.357, 8.906, 9.203], [4.997, 2.716, 3.96]]}}, "structure_relaxed_by_dft": {"cubic_cell_side_angstrom": 11.176, "positions_angstrom": {"N": [[8.836, 4.893, 5.659], [2.714, 4.476, 7.478], [4.4, 3.05, 5.61], [6.852, 6.281, 7.05], [3.323, 2.678, 9.624], [8.46, 0.443, 5.018], [5.802, 9.135, 0.153], [5.949, 6.412, 0.342], [7.345, 1.867, 1.256], [5.288, 1.386, 7.82], [5.771, 10.165, 8.826], [3.496, 2.638, 3.046], [7.778, 10.943, 10.734], [11.021, 4.541, 4.114], [9.329, 6.289, 8.136], [7.923, 0.168, 7.784], [7.372, 2.228, 9.646], [9.303, 3.665, 8.24], [0.723, 2.973, 8.632], [4.417, 5.54, 9.378], [7.723, 10.58, 2.561], [10.234, 1.478, 6.926], [7.229, 7.779, 9.395], [9.902, 1.123, 9.538], [5.231, 0.853, 10.671], [0.775, 5.738, 9.288], [6.885, 3.502, 7.042], [9.951, 0.375, 1.075], [1.006, 1.494, 10.894], [5.97, 3.866, 3.144], [6.216, 1.525, 3.716], [8.727, 2.875, 3.627], [5.326, 3.557, 11.142], [7.191, 4.974, 9.484], [1.097, 1.333, 2.455], [0.185, 4.88, 6.765]], "Si": [[9.713, 4.943, 7.115], [6.933, 7.788, 11.111], [0.889, 9.582, 10.841], [7.014, 0.062, 4.087], [10.339, 2.333, 8.374], [10.855, 0.4, 10.772], [6.122, 10.556, 10.475], [9.156, 0.183, 6.573], [2.914, 4.343, 2.869], [8.814, 7.472, 1.248], [10.72, 7.754, 11.153], [7.659, 3.549, 8.634], [3.544, 3.288, 0.173], [6.163, 5.354, 3.994], [10.707, 6.963, 8.913], [0.653, 8.173, 7.358], [9.306, 4.5, 4.025], [8.561, 5.179, 1.886], [6.353, 2.177, 11.047], [7.208, 2.708, 2.785], [3.053, 4.223, 5.778], [10.82, 0.321, 2.596], [1.723, 1.858, 9.399], [4.614, 7.759, 3.192], [10.913, 9.816, 6.066], [5.296, 2.919, 7.101], [8.472, 9.001, 2.956], [0.762, 5.774, 11.036], [1.133, 4.561, 8.127], [2.858, 5.346, 0.755], [3.984, 7.244, 8.943], [0.176, 1.754, 5.624], [3.346, 10.786, 4.532], [2.73, 10.3, 1.021], [2.75, 9.09, 3.036], [8.255, 0.757, 9.392], [3.9, 5.879, 4.394], [1.687, 0.051, 6.059], [6.207, 11.143, 7.439], [3.927, 8.128, 6.68], [10.705, 4.287, 1.051], [7.144, 4.911, 6.034], [4.085, 8.736, 11.079], [4.298, 1.092, 9.202], [0.765, 5.167, 2.814], [6.175, 7.723, 6.298], [8.212, 0.339, 1.168], [2.448, 11.17, 8.299], [2.807, 1.05, 2.729], [7.684, 6.37, 8.557], [1.156, 2.487, 1.1], [0.753, 3.942, 5.412], [2.026, 7.309, 5.683], [9.586, 1.455, 4.124], [3.964, 4.103, 8.54], [5.775, 5.109, 10.447], [5.48, 10.118, 5.439], [5.937, 8.501, 8.471], [6.772, 7.73, 4.041], [1.076, 7.545, 3.507], [4.457, 6.845, 1.106], [10.68, 9.318, 3.76], [2.13, 8.989, 8.939], [4.974, 2.671, 3.983]]}}, "run_times": ["melt and quenches on learned NEPs in LAMMPS, and an anneal on PET-MAD-S 1.6, 6 runs (100 atoms): 2,907 to 4,943 s each on 4 vCPUs (AMD EPYC, Intel Xeon).", "r²SCAN+rVV10 relaxation in VASP, 6 runs (100 atoms): 322 to 1,342 s each on 16 vCPUs (AMD EPYC, Intel Xeon).", "r²SCAN response to a field in VASP, 4 runs (100 atoms): 1,387 to 5,710 s each on 16 vCPUs (AMD EPYC, Intel Xeon).", "r²SCAN+rVV10 force constants in VASP, 4 runs (100 atoms): 478 to 1,038 s each on 16 vCPUs (AMD EPYC).", "r²SCAN+rVV10 elastic constants in VASP, 6 runs (100 atoms): 692 to 1,245 s each on 16 vCPUs (AMD EPYC).", "HSE06 levels in VASP, 4 runs (100 atoms): 97 to 225 s each on 16 vCPUs (AMD EPYC, Intel Xeon).", "r²SCAN optical spectrum in VASP, 4 runs (100 atoms): 484 to 683 s each on 16 vCPUs (AMD EPYC)."]}